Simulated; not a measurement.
{"formula": "AlBS3", "space_group": "Cmc2_1", "property": "band gap", "method": {"name": "HSE06, without phonons or spin–orbit coupling, but for the values that name the coupling", "program": "dft", "known_error": "In our tests on 150 semiconductors to which it gave 1 to 4 eV, HSE06 missed the measured gap by 0.3 eV on average, and was up to about 1 eV too narrow in ionic ones."}, "values": {"band_gap_eV": 3.21, "gap_type": "direct", "valence_top_at": "Γ", "conduction_bottom_at": "Γ", "least_direct_gap_eV": 3.21, "band_gap_with_spin_orbit_eV": 3.2}, "structure": {"cell": {"a": 3.3, "b": 18.433, "c": 5.489}, "sites": [["Al", "4a", 0, 0.1697, 0], ["B", "4a", 0, 0.3781, 0.0597], ["S", "4a", 0, 0.0739, 0.6961], ["S", "4a", 0, 0.2833, 0.2223], ["S", "4a", 0, 0.388, 0.7194]], "relaxed_in": "r²SCAN+rVV10", "starting_structure": "a calculated one from the Alexandria database"}, "ground_state": {"method": "r²SCAN+rVV10", "program": "dft", "energy_above_hull_meV_per_atom": 38, "band_gap_eV": 2.54, "magnetic_order": "none"}, "notes_on_the_results": {"notes": ["The gap with spin–orbit coupling is HSE06's, less the 0.01 eV that the coupling takes from the gap in r²SCAN on this structure."]}, "run_times": {"this_property": ["HSE06 single point with band energies (10 atoms, 100 k-points, bands at 3 k-points): 23 s on 16 vCPUs (AMD EPYC).", "r²SCAN single point, 2 runs (10 atoms): 5 s (60 k-points) and 11 s (288 k-points) on 4 vCPUs (AMD EPYC).", "r²SCAN single point with band energies, 2 runs (10 atoms, 60 k-points): 5 s (bands at 5 k-points) and 13 s (bands at 102 k-points) on 4 vCPUs (AMD EPYC).", "r²SCAN+SOC single point with band energies (10 atoms, 60 k-points, with a search for the band edges over many further k-points): 21 s on 16 vCPUs (AMD EPYC).", "Together these used 14 vCPU-minutes.", "Of these, the runs added for a study of the band edges with spin–orbit coupling (methods run: r²SCAN, r²SCAN+SOC) used 7.9 vCPU-minutes.", "A calculation may also rest on runs that weren't added for it."]}}